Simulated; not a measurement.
{"formula": "CePtAl4Ge2", "space_group": "R-3m", "property": "a calculation that gave no result", "of": {"calculation": "a slab", "settings": {"faces": 3, "most_electrons": 2100, "hybrid_electrons": 1200, "states": true, "thickness": 12, "hybrid": false}, "face": "(1 0 -1 1)", "cut": "2 of 2"}, "method": {"name": "a slab, for the crystal as relaxed in r²SCAN", "program": "dft"}, "notes": ["The remaining notes are on the crystal's structure and ground state.", "r²SCAN leaves the 4f electron of trivalent Ce at the Fermi level, which can make an insulator a metal. A partly filled 4f shell has several states in r²SCAN, and a calculation can end in one that is up to 0.1 eV per atom above the lowest.", "r²SCAN can give a metal moments that are too large, or that the real one lacks, and can choose the wrong order."], "caution": "The crystal's structure or ground state is in some doubt; see the notes after the results.", "structure": {"cell": {"a": 4.187, "c": 31.951}, "sites": [["Ce", "3a", 0, 0, 0], ["Pt", "3b", 0, 0, 0.5], ["Al", "6c", 0, 0, 0.1904], ["Al", "6c", 0, 0, 0.4211], ["Ge", "6c", 0, 0, 0.2749]], "relaxed_in": "r²SCAN", "starting_structure": "a calculated one from the Open Quantum Materials Database"}, "ground_state": {"method": "r²SCAN", "program": "dft", "energy_above_hull_meV_per_atom": 0, "magnetic_order": "antiferromagnetic", "kind_of_order_is_decided_in_this_method": false}, "notes_on_the_results": {"notes": ["The slab of (1 0 -1 1) gave no values. A run needed more time or memory than it was given.", "The remaining notes are on the crystal's structure and ground state.", "The magnetic order is undecided, since the lowest states are too close to rank with confidence."]}, "run_times": {"this_calculation": ["The learned potential PET-OMat, first guess at the structure, which DFT may not use (32 atoms): 9 s on 4 vCPUs (AMD EPYC).", "The learned potential PET-OMat, screening and relaxations of candidate slabs, 4 runs: from 42 s (at most 96 atoms, 1 face) to 3.0 min (at most 160 atoms, 4 faces) on 16 vCPUs (AMD EPYC), summing to 7.8 min.", "r²SCAN relaxation in a fixed cell, 3 runs (spin-polarised, cell with vacuum): from 3.7 min (32 atoms, 25 k-points, 4 steps) to 18 min (64 atoms, 20 k-points, 8 steps) on 16 vCPUs (AMD EPYC), summing to 38 min.", "r²SCAN single point, 6 runs (spin-polarised): from 3.4 min (32 atoms, 56 k-points, cell with vacuum) to 22 min (128 atoms, 21 k-points, cell with vacuum) on 16 vCPUs (AMD EPYC), summing to 81 min.", "r²SCAN relaxation in a fixed cell, with its SCF unconverged, 2 runs (64 atoms, 20 k-points, spin-polarised, cell with vacuum): 72 min to 3.1 h each on 16 vCPUs (AMD EPYC).", "r²SCAN relaxation in a fixed cell, out of memory (64 atoms, 20 k-points, spin-polarised, cell with vacuum): 5 s on 32 vCPUs (AMD EPYC).", "Together these used 103 vCPU-hours."]}}